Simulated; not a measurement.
{"formula": "Mg8Ga3Sn3", "space_group": "P-1", "property": "electric field gradients and quadrupole couplings", "method": {"name": "r²SCAN", "program": "dft", "known_error": "In our tests on 74 crystals, 83 quadrupole couplings of various elements lay typically 10% from the measured ones, and within 25% four times in five, though small ones can be far off."}, "notes": ["The gradients are for atoms at rest. Vzz is the tensor's principal value of largest size. A coupling is the size of eQVzz/h, for the isotope's tabulated quadrupole moment Q (Stone, IAEA, INDC(NDS)-0833, 2021). A site's number counts its element's sites in the structure's order.", "Spin–orbit coupling is left out, which can move the gradients at and beside Sn. In our tests it moved some heavy elements' by next to nothing, and Bi's in Bi₂Se₃ by over half."], "caution": "Some of these results are doubtful; see the notes after them.", "values": {"sites": {"Mg1": {"Vzz_1e21_V_per_m2": -0.28, "asymmetry": 0.53, "isotope": "25Mg", "quadrupole_coupling_size_MHz": 1.33, "highest_NQR_line_MHz": 0.379}, "Mg2": {"Vzz_1e21_V_per_m2": -0.23, "asymmetry": 0.89, "isotope": "25Mg", "quadrupole_coupling_size_MHz": 1.1, "highest_NQR_line_MHz": 0.296}, "Mg3": {"Vzz_1e21_V_per_m2": 0.33, "asymmetry": 0.68, "isotope": "25Mg", "quadrupole_coupling_size_MHz": 1.59, "highest_NQR_line_MHz": 0.443}, "Mg4": {"Vzz_1e21_V_per_m2": 0.14, "asymmetry": 0.98, "isotope": "25Mg", "quadrupole_coupling_size_MHz": 0.658, "highest_NQR_line_MHz": 0.175}, "Ga1": {"Vzz_1e21_V_per_m2": 5.35, "asymmetry": 0.92, "Vzz_axis": "at 76° to its shortest bond (to Mg)", "isotope": "69Ga", "quadrupole_coupling_size_MHz": 22.1, "highest_NQR_line_MHz": 12.5}, "Ga2": {"Vzz_1e21_V_per_m2": -2.41, "asymmetry": 0.8, "Vzz_axis": "at 44° to its shortest bond (to Mg)", "isotope": "69Ga", "quadrupole_coupling_size_MHz": 9.97, "highest_NQR_line_MHz": 5.5}, "Sn1": {"Vzz_1e21_V_per_m2": 9.26, "asymmetry": 1.0}, "Sn2": {"Vzz_1e21_V_per_m2": 7.56, "asymmetry": 0.5}}}, "structure": {"cell": {"a": 5.368, "b": 8.242, "c": 8.081, "alpha": 113.22, "beta": 97.69, "gamma": 107.68}, "sites": [["Mg", "2i", 0.1173, 0.1353, 0.405], ["Mg", "2i", 0.1595, 0.6729, 0.9382], ["Mg", "2i", 0.299, 0.7893, 0.3681], ["Mg", "2i", 0.4308, 0.4192, 0.2754], ["Ga", "1a", 0, 0, 0], ["Ga", "2i", 0.4516, 0.9271, 0.7808], ["Sn", "1g", 0, 0.5, 0.5], ["Sn", "2i", 0.2775, 0.2745, 0.843]], "relaxed_in": "r²SCAN", "starting_structure": "a calculated one from the Alexandria database"}, "ground_state": {"method": "r²SCAN", "program": "dft", "energy_above_hull_meV_per_atom": 161, "magnetic_order": "none"}, "notes_on_the_results": {"notes": ["By Löwdin's projections, Ga1's p orbital along the axis of Vzz holds 0.62 electrons, and the two across it 0.92 each on average; Ga2's p orbital along the axis of Vzz holds 1.01 electrons, and the two across it 0.85 each on average. These counts move charge from anions to cations, so they compare only between sites with like neighbours, and to about 0.03 electron. In our tests such counts followed large changes of a gradient, but not always those of about 10%.", "At Mg1, Mg2, Mg3, Mg4, Sn1 and Sn2, a coarser mesh of k-points may change the gradient by up to a quarter, or by 0.04 × 10²¹ V/m² where it is small.", "Where the asymmetry is near 1, Vzz's sign and axis say little."]}, "run_times": {"this_property": ["r²SCAN single point with electric field gradients, 2 runs (14 atoms): 12 s (324 k-points) and 24 s (672 k-points) on 16 vCPUs (AMD EPYC).", "r²SCAN single point (14 atoms, 324 k-points): 27 s on 16 vCPUs (AMD EPYC).", "Together these used 17 vCPU-minutes."]}}